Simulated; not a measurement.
{"series": "Core levels after adsorption of pyrrole on hydroxylated amorphous oxides", "what_changes": "the oxide", "about": "These values are gathered from the members' own records, and the series may have further members that aren't given here. A pair of members is compared in the methods that have both. The methods disagree on it if two put it in opposite orders, each by more than any stated margin, and it's otherwise too close to tell if one is within that margin. Signs are counted likewise. A percentage is null where the mean size is within the margin. Agreement between methods doesn't show that they're right.", "quantities": [{"quantity": "N 1s binding energy from the clean face's vacuum level, in eV", "methods_and_checks": ["Plane-wave PAW DFT in VASP 6.6.1, as the difference of total energies with and without a core hole, corrected on a surface for the hole's periodic images. Each functional takes the same structure, which r²SCAN+rVV10 in our DFT code relaxed, mostly from a learned potential's proposal. Each element's binding energies are tied to one measured line, so the functionals' agreement on their size shows little, and it's their changes between members that test them. The runs have a frozen core, and on our test molecules r²SCAN's 2p shifts of Al, Si, P and S were on average 6 to 7% larger than all-electron PySCF's, by up to 0.6 eV, and some metals' were off by as large a share or more. A small shift whose initial- and final-state parts nearly cancel can be off by a larger one. A member with unlike atoms of an element gives the sort that its note names. Unless the quantity names an element, that atom can be of another element from one member to the next, as the one that binds comes first. Outside metals each face has its own zero, its vacuum level, so a change of binding energy between faces includes that of their potentials, and spectra wouldn't show it as it stands. Members can differ in their site and coverage, and their own records have the known errors."], "members": [{"member": "amorphous Al₂O₃ with 7.2 OH per nm²", "note": "1s of N in pyrrole (which has no bond to the surface), bonded to H and 2 C", "r²SCAN": 404.81, "HSE06": 404.84, "PBEsol": 404.8}, {"member": "amorphous SiO₂ with 4.1 OH per nm²", "note": "1s of N in pyrrole (which has no bond to the surface), bonded to H and 2 C; its sort is unchecked against measurements", "r²SCAN": 405.57, "HSE06": 405.58, "PBEsol": 405.57}, {"member": "amorphous HfO₂ with 6.7 OH per nm²", "note": "1s of N in pyrrole (which has no bond to the surface), bonded to H and 2 C; its sort is unchecked against measurements", "r²SCAN": 405.23, "HSE06": 405.28, "PBEsol": 405.2}], "agreement": {"margin": 0.1, "all methods": {"on_each_member's_sign": {"agree": 3, "disagree": 0}, "on_each_pair's_order": {"agree": 3, "disagree": 0}}, "HSE06 against r²SCAN": {"on_each_member's_sign": {"agree": 3, "disagree": 0}, "on_each_pair's_order": {"agree": 3, "disagree": 0}, "mean_difference": 0.03, "mean_absolute_difference_as_percent_of_the_mean_size": 0.0, "mean_absolute_difference_in_changes_between_members_as_percent_of_their_mean_size": 5.3}, "PBEsol against r²SCAN": {"on_each_member's_sign": {"agree": 3, "disagree": 0}, "on_each_pair's_order": {"agree": 3, "disagree": 0}, "mean_difference": -0.0133, "mean_absolute_difference_as_percent_of_the_mean_size": 0.0, "mean_absolute_difference_in_changes_between_members_as_percent_of_their_mean_size": 3.9}}}, {"quantity": "shift from free pyrrole's N bonded to H and 2 C, in eV", "methods_and_checks": ["Plane-wave PAW DFT in VASP 6.6.1, as the difference of total energies with and without a core hole, corrected on a surface for the hole's periodic images. Each functional takes the same structure, which r²SCAN+rVV10 in our DFT code relaxed, mostly from a learned potential's proposal. Each element's binding energies are tied to one measured line, so the functionals' agreement on their size shows little, and it's their changes between members that test them. The runs have a frozen core, and on our test molecules r²SCAN's 2p shifts of Al, Si, P and S were on average 6 to 7% larger than all-electron PySCF's, by up to 0.6 eV, and some metals' were off by as large a share or more. A small shift whose initial- and final-state parts nearly cancel can be off by a larger one. A member with unlike atoms of an element gives the sort that its note names. Unless the quantity names an element, that atom can be of another element from one member to the next, as the one that binds comes first. Outside metals each face has its own zero, its vacuum level, so a change of binding energy between faces includes that of their potentials, and spectra wouldn't show it as it stands. Members can differ in their site and coverage, and their own records have the known errors."], "members": [{"member": "amorphous Al₂O₃ with 7.2 OH per nm²", "note": "1s of N in pyrrole (which has no bond to the surface), bonded to H and 2 C; counted from free pyrrole's N bonded to H and 2 C", "r²SCAN": -1.37, "HSE06": -1.34, "PBEsol": -1.44}, {"member": "amorphous SiO₂ with 4.1 OH per nm²", "note": "1s of N in pyrrole (which has no bond to the surface), bonded to H and 2 C; counted from free pyrrole's N bonded to H and 2 C; its sort is unchecked against measurements", "r²SCAN": -0.6, "HSE06": -0.6, "PBEsol": -0.67}, {"member": "amorphous HfO₂ with 6.7 OH per nm²", "note": "1s of N in pyrrole (which has no bond to the surface), bonded to H and 2 C; counted from free pyrrole's N bonded to H and 2 C; its sort is unchecked against measurements", "r²SCAN": -0.94, "HSE06": -0.9, "PBEsol": -1.05}], "agreement": {"margin": 0.1, "all methods": {"on_each_member's_sign": {"agree": 3, "disagree": 0}, "on_each_pair's_order": {"agree": 3, "disagree": 0}}, "HSE06 against r²SCAN": {"on_each_member's_sign": {"agree": 3, "disagree": 0}, "on_each_pair's_order": {"agree": 3, "disagree": 0}, "mean_difference": 0.0233, "mean_absolute_difference_as_percent_of_the_mean_size": 2.4, "mean_absolute_difference_in_changes_between_members_as_percent_of_their_mean_size": 5.2}, "PBEsol against r²SCAN": {"on_each_member's_sign": {"agree": 3, "disagree": 0}, "on_each_pair's_order": {"agree": 3, "disagree": 0}, "mean_difference": -0.0833, "mean_absolute_difference_as_percent_of_the_mean_size": 8.6, "mean_absolute_difference_in_changes_between_members_as_percent_of_their_mean_size": 5.2}}}, {"quantity": "C 1s binding energy from the clean face's vacuum level, in eV", "methods_and_checks": ["Plane-wave PAW DFT in VASP 6.6.1, as the difference of total energies with and without a core hole, corrected on a surface for the hole's periodic images. Each functional takes the same structure, which r²SCAN+rVV10 in our DFT code relaxed, mostly from a learned potential's proposal. Each element's binding energies are tied to one measured line, so the functionals' agreement on their size shows little, and it's their changes between members that test them. The runs have a frozen core, and on our test molecules r²SCAN's 2p shifts of Al, Si, P and S were on average 6 to 7% larger than all-electron PySCF's, by up to 0.6 eV, and some metals' were off by as large a share or more. A small shift whose initial- and final-state parts nearly cancel can be off by a larger one. A member with unlike atoms of an element gives the sort that its note names. Unless the quantity names an element, that atom can be of another element from one member to the next, as the one that binds comes first. Outside metals each face has its own zero, its vacuum level, so a change of binding energy between faces includes that of their potentials, and spectra wouldn't show it as it stands. Members can differ in their site and coverage, and their own records have the known errors."], "members": [{"member": "amorphous Al₂O₃ with 7.2 OH per nm²", "note": "1s of C in pyrrole (which has no bond to the surface), bonded to H, N and C", "r²SCAN": 289.74, "HSE06": 289.79, "PBEsol": 289.76}, {"member": "amorphous SiO₂ with 4.1 OH per nm²", "note": "1s of C in pyrrole (which has no bond to the surface), bonded to H, N and C; its sort is unchecked against measurements", "r²SCAN": 290.36, "HSE06": 290.41, "PBEsol": 290.38}, {"member": "amorphous HfO₂ with 6.7 OH per nm²", "note": "1s of C in pyrrole (which has no bond to the surface), bonded to H, N and C; its sort is unchecked against measurements", "r²SCAN": 289.89, "HSE06": 289.97, "PBEsol": 289.87}], "agreement": {"margin": 0.1, "all methods": {"on_each_member's_sign": {"agree": 3, "disagree": 0}, "on_each_pair's_order": {"agree": 3, "disagree": 0}}, "HSE06 against r²SCAN": {"on_each_member's_sign": {"agree": 3, "disagree": 0}, "on_each_pair's_order": {"agree": 3, "disagree": 0}, "mean_difference": 0.06, "mean_absolute_difference_as_percent_of_the_mean_size": 0.0, "mean_absolute_difference_in_changes_between_members_as_percent_of_their_mean_size": 4.8}, "PBEsol against r²SCAN": {"on_each_member's_sign": {"agree": 3, "disagree": 0}, "on_each_pair's_order": {"agree": 3, "disagree": 0}, "mean_difference": 0.00667, "mean_absolute_difference_as_percent_of_the_mean_size": 0.0, "mean_absolute_difference_in_changes_between_members_as_percent_of_their_mean_size": 6.5}}}, {"quantity": "shift from free pyrrole's C bonded to H, N and C, in eV", "methods_and_checks": ["Plane-wave PAW DFT in VASP 6.6.1, as the difference of total energies with and without a core hole, corrected on a surface for the hole's periodic images. Each functional takes the same structure, which r²SCAN+rVV10 in our DFT code relaxed, mostly from a learned potential's proposal. Each element's binding energies are tied to one measured line, so the functionals' agreement on their size shows little, and it's their changes between members that test them. The runs have a frozen core, and on our test molecules r²SCAN's 2p shifts of Al, Si, P and S were on average 6 to 7% larger than all-electron PySCF's, by up to 0.6 eV, and some metals' were off by as large a share or more. A small shift whose initial- and final-state parts nearly cancel can be off by a larger one. A member with unlike atoms of an element gives the sort that its note names. Unless the quantity names an element, that atom can be of another element from one member to the next, as the one that binds comes first. Outside metals each face has its own zero, its vacuum level, so a change of binding energy between faces includes that of their potentials, and spectra wouldn't show it as it stands. Members can differ in their site and coverage, and their own records have the known errors."], "members": [{"member": "amorphous Al₂O₃ with 7.2 OH per nm²", "note": "1s of C in pyrrole (which has no bond to the surface), bonded to H, N and C; counted from free pyrrole's C bonded to H, N and C", "r²SCAN": -1.02, "HSE06": -1.02, "PBEsol": -1.08}, {"member": "amorphous SiO₂ with 4.1 OH per nm²", "note": "1s of C in pyrrole (which has no bond to the surface), bonded to H, N and C; counted from free pyrrole's C bonded to H, N and C; its sort is unchecked against measurements", "r²SCAN": -0.4, "HSE06": -0.4, "PBEsol": -0.47}, {"member": "amorphous HfO₂ with 6.7 OH per nm²", "note": "1s of C in pyrrole (which has no bond to the surface), bonded to H, N and C; counted from free pyrrole's C bonded to H, N and C; its sort is unchecked against measurements", "r²SCAN": -0.87, "HSE06": -0.84, "PBEsol": -0.97}], "agreement": {"margin": 0.1, "all methods": {"on_each_member's_sign": {"agree": 3, "disagree": 0}, "on_each_pair's_order": {"agree": 3, "disagree": 0}}, "HSE06 against r²SCAN": {"on_each_member's_sign": {"agree": 3, "disagree": 0}, "on_each_pair's_order": {"agree": 3, "disagree": 0}, "mean_difference": 0.01, "mean_absolute_difference_as_percent_of_the_mean_size": 1.3, "mean_absolute_difference_in_changes_between_members_as_percent_of_their_mean_size": 4.8}, "PBEsol against r²SCAN": {"on_each_member's_sign": {"agree": 3, "disagree": 0}, "on_each_pair's_order": {"agree": 3, "disagree": 0}, "mean_difference": -0.0767, "mean_absolute_difference_as_percent_of_the_mean_size": 10.0, "mean_absolute_difference_in_changes_between_members_as_percent_of_their_mean_size": 6.5}}}, {"quantity": "shift from free pyrrole's C bonded to H and 2 C, in eV", "methods_and_checks": ["Plane-wave PAW DFT in VASP 6.6.1, as the difference of total energies with and without a core hole, corrected on a surface for the hole's periodic images. Each functional takes the same structure, which r²SCAN+rVV10 in our DFT code relaxed, mostly from a learned potential's proposal. Each element's binding energies are tied to one measured line, so the functionals' agreement on their size shows little, and it's their changes between members that test them. The runs have a frozen core, and on our test molecules r²SCAN's 2p shifts of Al, Si, P and S were on average 6 to 7% larger than all-electron PySCF's, by up to 0.6 eV, and some metals' were off by as large a share or more. A small shift whose initial- and final-state parts nearly cancel can be off by a larger one. A member with unlike atoms of an element gives the sort that its note names. Unless the quantity names an element, that atom can be of another element from one member to the next, as the one that binds comes first. Outside metals each face has its own zero, its vacuum level, so a change of binding energy between faces includes that of their potentials, and spectra wouldn't show it as it stands. Members can differ in their site and coverage, and their own records have the known errors."], "members": [{"member": "amorphous Al₂O₃ with 7.2 OH per nm²", "note": "1s of C in pyrrole (which has no bond to the surface), bonded to H and 2 C; counted from free pyrrole's C bonded to H and 2 C", "r²SCAN": -0.76, "HSE06": -0.76, "PBEsol": -0.82}, {"member": "amorphous SiO₂ with 4.1 OH per nm²", "note": "1s of C in pyrrole (which has no bond to the surface), bonded to H and 2 C; counted from free pyrrole's C bonded to H and 2 C; its sort is unchecked against measurements", "r²SCAN": -0.35, "HSE06": -0.36, "PBEsol": -0.41}, {"member": "amorphous HfO₂ with 6.7 OH per nm²", "note": "1s of C in pyrrole (which has no bond to the surface), bonded to H and 2 C; counted from free pyrrole's C bonded to H and 2 C; its sort is unchecked against measurements", "r²SCAN": -0.81, "HSE06": -0.8, "PBEsol": -0.91}], "agreement": {"margin": 0.1, "all methods": {"on_each_member's_sign": {"agree": 3, "disagree": 0}, "on_each_pair's_order": {"agree": 2, "disagree": 0, "too_close_to_tell": 1}}, "HSE06 against r²SCAN": {"on_each_member's_sign": {"agree": 3, "disagree": 0}, "on_each_pair's_order": {"agree": 2, "disagree": 0, "too_close_to_tell": 1}, "mean_difference": 0.0, "mean_absolute_difference_as_percent_of_the_mean_size": 1.0, "mean_absolute_difference_in_changes_between_members_as_percent_of_their_mean_size": 4.3}, "PBEsol against r²SCAN": {"on_each_member's_sign": {"agree": 3, "disagree": 0}, "on_each_pair's_order": {"agree": 2, "disagree": 0, "too_close_to_tell": 1}, "mean_difference": -0.0733, "mean_absolute_difference_as_percent_of_the_mean_size": 11.5, "mean_absolute_difference_in_changes_between_members_as_percent_of_their_mean_size": 8.7}}}]}